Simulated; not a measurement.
{"formula": "AuSe", "space_group": "C2/m", "property": "relaxed structure and ground state", "method": {"name": "rev-vdW-DF2", "program": "VASP 6.6.1", "in_general": "The crystal is relaxed with density functional theory in VASP, a plane-wave PAW code, using rev-vdW-DF2, a nonlocal van der Waals functional, with spin. DFT starts from a learned potential's guess (PET-MAD or PET-OMat) where that lies near the starting structure, and from the starting structure too where the guess goes far. A few collinear magnetic orders are tried wherever a moment survives, and the relaxation keeps the starting symmetry unless such an order lowers it. All this is at 0 K, for perfectly ordered crystals, without zero-point energy, spin–orbit coupling or a Hubbard U. VASP gives the energies, forces and stresses, and our own optimiser moves the atoms and the cell, with the stress corrected for the finite cutoff.", "caveats": ["Another known form has the same space group, so a measurement may be of that."]}, "structure": {"cell": {"a": 8.118, "b": 3.747, "c": 6.444, "beta": 107.49}, "sites": [["Au", "2a", 0, 0, 0], ["Au", "2d", 0, 0.5, 0.5], ["Se", "4i", 0.1654, 0, 0.7363]], "relaxed_in": "rev-vdW-DF2", "starting_structure": "a measured one from the Crystallography Open Database", "before_relaxation": {"space_group": "C2/m", "cell": {"a": 8.355, "b": 3.663, "c": 6.262, "beta": 106.03}, "sites": [["Au", "2a", 0, 0, 0], ["Au", "2d", 0, 0.5, 0.5], ["Se", "4i", 0.162, 0, 0.732]]}}, "values": {"volume_Å3_per_atom": 23.37, "density_g_per_cm3": 9.8, "formation_energy_eV_per_atom": -0.059, "band_gap_eV": 0.0, "magnetic_order": "none"}, "measured": ["Measured at an unlisted temperature: a = 8.355 Å, b = 3.663 Å, c = 6.262 Å and β = 106.03° (Rabenau and Schulz, Journal of the Less Common Metals, 1976; COD 1510294). The relaxed volume is 1.5% larger. In the measured cell, the relaxed fractional coordinates put every atom within 0.04 Å of its measured place."], "notes_on_the_results": {"notes": ["Relaxed AuSe: space group C2/m, 4 atoms in the primitive cell, 23.37 Å³ per atom, 9.80 g/cm³", "Neighbours: Au1 has 6 Se (2 at 2.46 and 4 at 3.32 Å, the nearest two 180° apart). Au2 has 4 Se at 2.53 Å [AuSe₄ square, angles 84 to 96°]. Se has 5 Au (1 at 2.46, 2 at 2.53 and 2 at 3.32 Å). The shortest Au–Au distance is 3.73 Å.", "The strongest bonds, judged by their lengths, form layers, and the shortest contact between those is Au–Se at 3.32 Å. The longer bonds between the layers would make it count as three-dimensional if all were about 0.1 Å shorter, so calling it layered says little about how firmly the layers hold.", "Formation energy: −0.059 eV per atom, from fcc Au (space group Fm-3m) and trigonal Se (space group P3_121).", "Magnetism: no moments. No lower state came from starting with parallel spins.", "Band gap (rev-vdW-DF2): none, as the valence and conduction bands overlap, by at least 0.46 eV. The density of states at the Fermi level, averaged over about 0.1 eV, is 0.12 per eV per atom."]}, "run_times": {"this_calculation": ["VASP, rev-vdW-DF2 single point, 3 runs (4 atoms, light settings): from 24 s (50 k-points, spin-polarised) to 52 s (240 k-points, spin-polarised) on 16 vCPUs (Intel Xeon), summing to 1.7 min.", "The learned potential PET-OMat, finite-difference Hessian to precondition DFT's relaxation, 3 runs (4 atoms): 8 to 12 s each on 4 vCPUs, summing to 29 s.", "VASP, rev-vdW-DF2 relaxation, 3 runs (4 atoms): from 2.1 min (240 k-points, 4 steps) to 4.3 min (1,176 k-points, 3 steps) on 16 vCPUs, summing to 9.2 min.", "VASP, rev-vdW-DF2 single point with band energies (4 atoms, 480 k-points, bands at 1,548 k-points): 5.4 min on 16 vCPUs (AMD EPYC).", "Together these used 4.4 vCPU-hours."]}}